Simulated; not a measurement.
{"formula": "Ba4GdTc3O12", "space_group": "C2/m", "property": "electric field gradients and quadrupole couplings", "method": {"name": "r²SCAN", "program": "dft", "known_error": "In our tests on 74 crystals, none a known magnet or with a U, 83 quadrupole couplings lay typically 10% from the measured ones, but small ones can be far off, and in four salts with nearly degenerate d orbitals Fe's Mössbauer splittings were mostly 1.6 to 3 times too large."}, "notes": ["The gradients are for atoms at rest. Vzz is the tensor's principal value of largest size. A coupling is the size of eQVzz/h, for the isotope's tabulated quadrupole moment Q (Stone, IAEA, INDC(NDS)-0833, 2021). A site's number counts its element's sites in the structure's order.", "Spin–orbit coupling is left out, which can move the gradients at and beside Gd. In our tests it moved some heavy elements' by next to nothing, and Bi's in Bi₂Se₃ by over half.", "The gradient at Gd is less sure than the known error says: in our tests on three metals, Gd's was 0.4 to 1.6 times the measured one.", "The gradients are those of the magnetic state, whose order, uneven filling of the orbitals or slight distortion can give a site a gradient or an asymmetry that the structure's symmetry forbids. Where it makes a site's atoms differ, the largest is given. An NQR line leaves out the hyperfine field of that order, which would split it.", "The remaining notes are on the crystal's structure and ground state.", "Without a U, r²SCAN can turn an insulating oxide or halide with moments into a metal.", "r²SCAN can give a metal moments that are too large, or that the real one lacks, and can choose the wrong order."], "caution": "The crystal's structure or ground state is in some doubt; see the notes after the results.", "structure": {"cell": {"a": 10.338, "b": 5.925, "c": 10.248, "beta": 107.74}, "sites": [["Ba", "4i", 0.1327, 0, 0.3958], ["Ba", "4i", 0.2852, 0, 0.8458], ["Gd", "2a", 0, 0, 0], ["Tc", "2d", 0, 0.5, 0.5], ["Tc", "4i", 0.4042, 0, 0.2381], ["O", "4i", 0.2098, 0, 0.1488], ["O", "4i", 0.3933, 0, 0.6359], ["O", "8j", 0.0622, 0.2664, 0.8746], ["O", "8j", 0.1225, 0.2678, 0.6218]], "relaxed_in": "r²SCAN", "starting_structure": "a guess, made by putting other elements into another crystal's structure, and relaxing or resizing it with learned potentials"}, "values": {"sites": {"Ba1": {"Vzz_1e21_V_per_m2": 6.02, "asymmetry": 0.57, "isotope": "137Ba", "quadrupole_coupling_size_MHz": 34.3, "highest_NQR_line_MHz": 18.1}, "Ba2": {"Vzz_1e21_V_per_m2": 3.02, "asymmetry": 0.15, "isotope": "137Ba", "quadrupole_coupling_size_MHz": 17.2, "highest_NQR_line_MHz": 8.64}, "Gd": {"Vzz_1e21_V_per_m2": -2.98, "asymmetry": 0.6, "isotope": "155Gd", "quadrupole_coupling_size_MHz": 91.6, "highest_NQR_line_MHz": 48.5}, "Tc1": {"Vzz_1e21_V_per_m2": -2.5, "asymmetry": 0.04, "isotope": "99Tc", "quadrupole_coupling_size_MHz": 7.81, "highest_NQR_line_MHz": 1.3}, "Tc2": {"Vzz_1e21_V_per_m2": -5.47, "asymmetry": 0.53, "isotope": "99Tc", "quadrupole_coupling_size_MHz": 17.1, "highest_NQR_line_MHz": 2.78}, "O1": {"Vzz_1e21_V_per_m2": 3.88, "asymmetry": 0.13, "Vzz_axis": "towards a neighbouring Tc", "isotope": "17O", "quadrupole_coupling_size_MHz": 2.4, "highest_NQR_line_MHz": 0.717}, "O2": {"Vzz_1e21_V_per_m2": -4.11, "asymmetry": 0.19, "Vzz_axis": "along b", "isotope": "17O", "quadrupole_coupling_size_MHz": 2.54, "highest_NQR_line_MHz": 0.757}, "O3": {"Vzz_1e21_V_per_m2": -2.99, "asymmetry": 0.62, "Vzz_axis": "at 90° to its shortest bond (to Tc)", "isotope": "17O", "quadrupole_coupling_size_MHz": 1.85, "highest_NQR_line_MHz": 0.521}, "O4": {"Vzz_1e21_V_per_m2": -3.66, "asymmetry": 0.46, "Vzz_axis": "at 86° to its shortest bond (to Tc)", "isotope": "17O", "quadrupole_coupling_size_MHz": 2.26, "highest_NQR_line_MHz": 0.654}}}, "ground_state": {"method": "r²SCAN", "program": "dft", "energy_above_hull_meV_per_atom": 24, "magnetic_order": "antiferromagnetic", "kind_of_order_is_decided_in_this_method": false}, "notes_on_the_results": {"notes": ["By Löwdin's projections, O1's p orbital along the axis of Vzz holds 1.56 electrons, and the two across it 1.69 each on average; O2's p orbital along the axis of Vzz holds 1.73 electrons, and the two across it 1.62 each on average; O4's p orbital along the axis of Vzz holds 1.71 electrons, and the two across it 1.62 each on average. These counts move charge from anions to cations, so they compare only between sites with like neighbours, and to about 0.03 electron. In our tests an imbalance of under 0.2 electron followed the gradient poorly.", "At Ba1, Ba2, Gd, Tc1 and Tc2, a coarser mesh of k-points may change the gradient by up to a quarter, or by 0.04 × 10²¹ V/m² where it is small.", "The remaining notes are on the crystal's structure and ground state.", "The crystal's relaxation began in space group R-3m with 20 atoms in the primitive cell, and didn't keep that symmetry.", "The magnetic order is undecided, since the lowest states are too close to rank with confidence.", "The magnetic order is in doubt, since the runs that ranked the orders may have filled the orbitals differently.", "The ground state's Fermi level lies about 0.3 eV below a gap of about 0.7 eV, with 2 holes between them for every 40 atoms."]}, "run_times": {"this_property": ["r²SCAN single point with electric field gradients, 2 runs (40 atoms, spin-polarised): 5.8 min (96 k-points) and 12 min (180 k-points) on 16 vCPUs (Intel Xeon).", "r²SCAN single point (40 atoms, 196 k-points, spin-polarised): 9.9 min on 16 vCPUs (Intel Xeon).", "Together these used 7.4 vCPU-hours."]}}